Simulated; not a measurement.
{"formula": "ScNiSb", "space_group": "F-43m", "property": "point defect", "of": {"defect": "Sn on Sb's site"}, "method": {"name": "HSE06 supercell at one k-point, with the atoms held where r²SCAN left them after a search in PBEsol, and corrected for its size", "program": "VASP 6.6.1, with our DFT code for the band gap and the permittivities, and pydefect 0.10.1 for the correction", "known_error": "Only two deep acceptors' levels were checked, which were 0.06 and 0.13 eV deeper than measured."}, "notes": ["Charges from +1 to −1 were calculated, in a supercell of 48 atoms whose images lie 10.5 Å apart. There, at one mean-value k-point, away from Γ, VASP relaxed eight defect structures with PBEsol, and then, with r²SCAN, the best at each charge that the defect held. A relaxation stops, often at its first step in the second functional, once it is predicted to gain under 4 meV more in the first or 8 meV in the second, and that gain is counted. One that runs out of steps may have up to 50 meV left. The size correction (after Kumagai and Oba) uses a static permittivity of 21.", "This method can miss carriers that trap themselves on low-spin Co in its oxides, so it may miss one on Ni here, and a shallow level may in truth be deep.", "Only the nearest neighbours are listed, so longer bonds may be left out.", "A shallow level's depth isn't the hybrid's own, since the model takes its mass and permittivity from the study in r²SCAN."], "caution": "Some of these results are doubtful; see the notes after them.", "values": {"host_band_gap_eV": 0.39, "stable_charges": [0, -1], "transition_levels": [{"charges": "0/-1", "above_valence_band_eV": 0.02, "below_conduction_band_eV": 0.37, "kind": "shallow acceptor"}]}, "structure": {"cell": {"a": 6.077}, "sites": [["Sc", "4a", 0, 0, 0], ["Ni", "4c", 0.25, 0.25, 0.25], ["Sb", "4b", 0.5, 0.5, 0.5]], "relaxed_in": "r²SCAN", "starting_structure": "a calculated one from the Materials Project"}, "ground_state": {"method": "r²SCAN", "program": "our DFT code", "energy_above_hull_meV_per_atom": 0, "magnetic_order": "none"}, "notes_on_the_results": {"notes": ["VASP then ran HSE06 on two of the defect's structures and on the perfect cell, with the atoms held. Those are the states that were stable in r²SCAN or might become so, and the hybrid hasn't tested any other charge. The valence-band top is the perfect cell's highest level, moved by r²SCAN's step from its k-point to the true top, and the gap of 0.4 eV is HSE06's by our DFT code. These values leave out spin–orbit coupling, which narrows the ground state's gap by 0.03 eV.", "As the Fermi level rises through the gap, the defect's charge goes from 0 to −1. (0/−1) is shallow: no deeper state of its hole was found, and a hydrogen-like model with a calculated band mass of 0.69 free-electron masses binds it by roughly 0.022 eV. No positive state was found to be stable in the gap.", "Counting from the valence-band top, the study from r²SCAN's energies, in the same gap, has (0/−1) shallow, about 0.022 eV from the valence-band top by a hydrogen-like model.", "At a charge of −1, it has 4 Ni at 2.66 Å and 6 Sc at 3.02 Å, where Sb had 4 Ni at 2.63 Å and 6 Sc at 3.04 Å.", "In HSE06 some of the charge is in a band at a charge of 0, so that state is left out.", "These further numbers aren't settled. A state at a charge of 0 isn't counted, since some of the charge is in a band. If it is counted, then by HSE06's own states, at 0 and −1, (0/−1) lies 0.16 eV inside the valence band. The energy of so spread a hole depends on the cell. At its one k-point, the perfect crystal's highest filled level lies 0.47 eV below the valence-band top, and the hole gains up to 0.15 eV by exchange with itself.", "The remaining notes are on the crystal's structure and ground state.", "Without spin–orbit coupling, a narrow gap in r²SCAN of a compound of Sb, Te, Hg or Tl can be too wide as well as too narrow."]}, "run_times": {"this_property": ["Our DFT code, r²SCAN single point (3 atoms, 6×6×6 k-mesh): 3 s on 4 vCPUs (Intel Xeon Platinum 8488C).", "Our DFT code, HSE06 single point with band energies (3 atoms, 7×7×7 k-mesh, bands at 2 k-points): 16 s on 16 vCPUs (AMD EPYC).", "Our DFT code, r²SCAN single point with band energies (3 atoms, 7×7×7 k-mesh, bands at 4 k-points): 9 s on 4 vCPUs (AMD EPYC).", "Our DFT code, r²SCAN DFPT Γ-point phonons, permittivity and Born charges with their ground state (3 atoms, 7×7×7 k-mesh, further k-points of its own for the field's response): 14 s on 4 vCPUs (AMD EPYC).", "pydefect, finite-size charge corrections, 8 runs: 2 to 3 s each on 4 vCPUs, summing to 18 s.", "Its runs, timed or not, include those on the perfect crystal, and the semilocal search for the defect's structures."]}}